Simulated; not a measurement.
{"formula": "Ba2Ti7O16", "space_group": "R-3", "property": "surface energy and band edges", "of": {"face": "(1 1 -2 3)", "termination": "2 O, with 3 O at 0.11 Å beneath it as cut"}, "method": {"name": "r²SCAN on a slab, with HSE06 for the band edges that are marked so", "program": "dft", "known_error": "In our tests on ten faces, ionisation energies were on average 0.4 eV off in HSE06 and 0.8 in r²SCAN, and up to 1.1 and 1.7 too low (MgO), and seven faces' affinities 0.3 and 0.4 eV off on average, and up to 0.9 and 1.2; the surface energy is untested."}, "notes": ["The band edges are the crystal's own, and leave out the face's states in the gap.", "The cut breaks 12.5 Ti–O (1.99 to 2.28 Å) and 4.2 Ba–O (2.61 to 2.64 Å) bonds per nm², for the two new faces together.", "The slab is bare and stoichiometric. A learned potential (PET-OMat) chose its cut and starting positions, from which r²SCAN relaxed it, with its middle held. A reconstruction may have been missed.", "The remaining notes are on the crystal's structure and ground state.", "The gap in r²SCAN is typically 20 to 30% too narrow, by our tests."], "caution": "Some of these results are doubtful; see the notes after them.", "values": {"surface_energy_J_per_m2": 0.42, "ionisation_energy_eV": 6.17, "electron_affinity_eV": 3.3, "ionisation_energy_hse06_eV": 6.88, "electron_affinity_hse06_eV": 2.87, "gap_at_face_eV": 2.69, "filled_surface_states_above_valence_top_eV": 0.18, "tensile_surface_stress_averaged_over_directions_N_per_m": 1.9, "outer_atoms_move_out_from_slab_middle_A": {"O": {"least": -0.11, "greatest": 0.05}}}, "structure": {"cell": {"a": 6.168, "c": 25.366}, "sites": [["Ba", "6c", 0, 0, 0.3337], ["Ti", "3a", 0, 0, 0], ["Ti", "18f", 0.0021, 0.3681, 0.8818], ["O", "6c", 0, 0, 0.2301], ["O", "6c", 0, 0, 0.436], ["O", "18f", 0.0057, 0.2589, 0.9526], ["O", "18f", 0.0161, 0.2803, 0.138]], "relaxed_in": "r²SCAN", "starting_structure": "a guess, made by putting other elements into a known structure and scaling its cell", "slab": {"atoms": 150, "thickness_A": 17.4, "surface_cell": {"a": 9.17, "b": 10.68, "gamma": 78.8}}}, "ground_state": {"method": "r²SCAN", "program": "dft", "energy_above_hull_meV_per_atom": 146, "magnetic_order": "none"}, "notes_on_the_results": {"notes": ["The surface energy isn't converged with thickness: a thinner slab gives 0.51 J/m².", "The surface stress isn't converged with thickness: a thinner slab gives 2.4 N/m."]}, "run_times": {"this_property": ["The learned potential PET-OMat, first guess at the structure, which DFT may not use (25 atoms): 9 s on 4 vCPUs (AMD EPYC).", "The learned potential PET-OMat, screening and relaxations of candidate slabs, 5 runs: from 10 s (at most 128 atoms) to 16 min (at most 128 atoms, 13 faces) on 16 vCPUs, summing to 30 min.", "r²SCAN relaxation in a fixed cell, 10 runs (cell with vacuum): from 52 s (75 atoms, 6 k-points, 9 steps) to 2.6 min (225 atoms, 2 k-points, 11 steps) on 16 vCPUs, summing to 16 min.", "r²SCAN single point, 13 runs: from 14 s (25 atoms, 54 k-points) to 3.2 min (225 atoms, 6 k-points, cell with vacuum) on 16 vCPUs, summing to 15 min.", "r²SCAN single point (25 atoms, 48 k-points): 24 s on 4 vCPUs (AMD EPYC).", "r²SCAN single point with band energies, 5 runs (cell with vacuum): from 1.8 min (125 atoms, 8 k-points, bands at 17 k-points) to 6.0 min (225 atoms, 6 k-points, bands at 14 k-points) on 16 vCPUs (AMD EPYC), summing to 18 min.", "r²SCAN single point with band energies (25 atoms, 32 k-points, bands at 1 k-point): 11 s on 4 vCPUs (AMD EPYC).", "HSE06 single point with band energies (25 atoms, 32 k-points, bands at 3 k-points): 33 s on 16 vCPUs (AMD EPYC).", "HSE06 single point (100 atoms, 4 k-points, cell with vacuum): 3.2 min on 16 vCPUs (AMD EPYC).", "Together these used 22 vCPU-hours.", "These runs were for 5 cuts of its faces together."]}}